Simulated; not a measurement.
{"formula": "MgZnSe2", "space_group": "P3m1", "property": "point defect", "of": {"defect": "Zn on Se's site", "site": ["Se", "1a", 0, 0, 0.6157]}, "method": {"name": "DD-RSH-CAM supercell at one k-point, with the atoms held where r²SCAN+rVV10 left them after a search in PBEsol, and corrected for its size", "program": "VASP 6.6.1, with our DFT code for the band gap and the permittivities, and pydefect 0.10.1 for the correction"}, "notes": ["Charges from +2 to −4 were calculated, in a supercell of 48 atoms whose images lie 10.6 Å apart. There, at one mean-value k-point, away from Γ, VASP relaxed 23 defect structures with PBEsol, and then, with r²SCAN+rVV10, the best at each charge that the defect held. A relaxation stops, often at its first step in the second functional, once it is predicted to gain under 4 meV more in the first or 8 meV in the second, and that gain is counted. One that runs out of steps may have up to 50 meV left. The size correction (after Kumagai and Oba) uses a static permittivity of 8.0 to 8.1 by axis. Of two sites it is on the one that is lowest at a charge of −4, by 1.83 eV in PBEsol. Its other charges were started only there, and on another site its levels may differ.", "Only the nearest neighbours are listed, so longer bonds may be left out.", "The remaining notes are on the crystal's structure and ground state.", "The gap in r²SCAN+rVV10 is typically 20 to 30% too narrow, by our tests."], "caution": "Some of these results are doubtful; see the notes after them.", "structure": {"cell": {"a": 4.086, "c": 6.706}, "sites": [["Mg", "1a", 0, 0, 0], ["Zn", "1b", "1/3", "2/3", 0.4989], ["Se", "1a", 0, 0, 0.6157], ["Se", "1b", "1/3", "2/3", 0.1341]], "relaxed_in": "r²SCAN+rVV10", "starting_structure": "a calculated one from the Open Quantum Materials Database"}, "values": {"host_band_gap_eV": 3.59, "stable_charges": [2, 1, 0, -1], "further_charges_may_be_stable": true, "transition_levels": [{"charges": "+2/+1", "above_valence_band_eV": 2.2, "below_conduction_band_eV": 1.39}, {"charges": "+1/0", "above_valence_band_eV": 2.59, "below_conduction_band_eV": 1.0}, {"charges": "0/-1", "above_valence_band_eV": 3.07, "below_conduction_band_eV": 0.52}]}, "ground_state": {"method": "r²SCAN+rVV10", "program": "our DFT code", "energy_above_hull_meV_per_atom": 33, "magnetic_order": "none"}, "notes_on_the_results": {"notes": ["VASP then ran DD-RSH-CAM on five of the defect's structures and on the perfect cell, with the atoms held. Those are the states that were stable in r²SCAN or might become so, and the hybrid hasn't tested any other charge. The valence-band top is the perfect cell's highest level, moved by r²SCAN's step from its k-point to the true top, and the gap of 3.6 eV is DD-RSH-CAM's by our DFT code. DD-RSH-CAM's share of exact exchange falls from 100% at short range to 19% at long range, which is the inverse of the crystal's electronic permittivity, and is half way between at 0.4 Å.", "As the Fermi level rises through the gap, the defect's charge seems to go from +2 to +1, then 0, then −1. (+2/+1) lies 2.20 eV above the valence-band top and 1.39 eV below the conduction-band bottom. (+1/0) lies 2.59 eV above the valence-band top and 1.00 eV below the conduction-band bottom. (0/−1) lies 3.07 eV above the valence-band top and 0.52 eV below the conduction-band bottom.", "Counting from the valence-band top, the study from r²SCAN+rVV10's energies, in HSE06's gap of 2.8 eV, has (+2/+1) at 1.43 eV; (+1/0) at 1.85 eV; (0/−1) at 2.40 eV. That puts (+2/+1) 1.34 eV, (+1/0) 0.93 eV and (0/−1) 0.37 eV below HSE06's conduction-band bottom.", "At a charge of −1, with one unpaired electron and 66% of the atoms' spin on three Zn, it has 3 Zn at 2.37 to 2.42 Å and 1 Mg at 2.67 Å, where Se had 3 Zn at 2.49 Å and 1 Mg at 2.58 Å, and lies 0.4 Å off the site, and one Zn atom has moved 0.7 Å off its site. At a charge of 0, it has 3 Zn at 2.39 to 2.80 Å and 1 Mg at 2.79 Å, where Se had 3 Zn at 2.49 Å and 1 Mg at 2.58 Å, and lies 0.4 Å off the site. At a charge of +1, with one unpaired electron and 66% of the atoms' spin on three Zn, it has 2 Zn at 2.50 Å and 1 Mg at 3.04 Å, where Se had 3 Zn at 2.49 Å and 1 Mg at 2.58 Å (of which 1 Zn is now 3.11 Å away), and lies 0.4 Å off the site. At a charge of +2, it has 3 Zn at 2.71 to 2.86 Å, 1 Se at 3.29 Å and 1 Mg at 3.39 Å, where Se had 3 Zn at 2.49 Å and 1 Mg at 2.58 Å (of which 1 Mg is now 3.86 Å away), and lies 0.8 Å off the site.", "At a charge of +1, DD-RSH-CAM leaves a force of 0.9 eV/Å, net of any in the perfect cell, on an atom, so that state might gain up to some tenths of an eV by relaxing.", "The study in r²SCAN has these doubts, which the hybrid hasn't tested. A separate search, for the crystal's doping limits, found this defect lower, with a formation energy at the valence-band top of −0.36 eV at a charge of +2, though perhaps on another site. So a stable charge or a level may be missing or wrong here.", "The remaining notes are on the crystal's structure and ground state.", "Another structure of this formula, one from Alexandria in space group Pna2_1, lies 9 meV per atom below the crystal."], "on_the_method": {"known_error": "This sort of defect wasn't checked systematically, but donors' levels deeper than 0.1 eV were 0.4 eV from measured ones on average, and anion vacancies' 0.2 eV."}}, "run_times": {"this_property": ["Our DFT code, r²SCAN DFPT permittivity and Born charges with their ground state (4 atoms, 196 k-points, further k-points of its own for the field's response): 31 s on 4 vCPUs (AMD EPYC).", "Our DFT code, RPA@r²SCAN dielectric matrix at one q-point with its ground state (4 atoms, 9 k-points, 870 empty bands, 150 eV screening cutoff): 16 s on 4 vCPUs (AMD EPYC).", "Our DFT code, DD-RSH-CAM single point (4 atoms, 144 k-points): 17 s on 16 vCPUs (AMD EPYC).", "Our DFT code, r²SCAN single point, 2 runs (4 atoms): 5 s (450 k-points) and 6 s (144 k-points) on 4 vCPUs (AMD EPYC).", "Our DFT code, r²SCAN single point with band energies, 2 runs (4 atoms, 144 k-points): 4 s (bands at 4 k-points) and 6 s (bands at 82 k-points) on 4 vCPUs (AMD EPYC).", "Our DFT code, HSE06 single point (4 atoms, 144 k-points): 14 s on 16 vCPUs (AMD EPYC).", "Our DFT code, r²SCAN single point with band energies (4 atoms, 240 k-points, bands at 4 k-points): 7 s on 4 vCPUs (AMD EPYC).", "Our DFT code, r²SCAN DFPT Γ-point phonons, permittivity and Born charges with their ground state (4 atoms, 196 k-points, further k-points of its own for the field's response): 58 s on 4 vCPUs (AMD EPYC).", "pydefect, finite-size charge corrections, 30 runs: 2 to 3 s each on 4 vCPUs (AMD EPYC), summing to 65 s.", "Its runs, timed or not, include those on the perfect crystal, and the semilocal search for the defect's structures."]}}